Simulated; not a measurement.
{"property": "formation energy and charge levels of a defect in a 2D semiconductor or insulator", "host": "monolayer WS₂ (2H) under 4% biaxial tension", "formula": "WS2", "defect": "Nb on a site of W", "symbol": "Nb_W", "series": ["Atoms on a site of W, in monolayer WS₂ under 4% biaxial tension, with what is put in changing", "Nb_W in monolayer WS₂, with the biaxial strain changing"], "method": "Plane-wave PAW DFT in our DFT code, on a free-standing monolayer that repeats only in its plane, with no symmetry and no vibrations. r²SCAN+rVV10 made 54 rough relaxations in a cell of 48 sites at one k-point, from different sites, remade bonds, random moves and net spins, and from the lowest neutral shapes among 120 relaxations in the learned potential PET-MAD and in another. r²SCAN+rVV10 relaxed the lowest few at each charge in the main cell of 108 sites at Γ, and HSE06, which has no dispersion here, relaxed the lowest few of those, and each charge's shape at the next. r²SCAN+rVV10 also tried HSE06's lowest. rev-vdW-DF2 relaxed only r²SCAN+rVV10's lowest, or failing that HSE06's. Each of these three functionals has its own lattice, which is strained and held. Forces were brought under 0.025 eV/Å. The charges from −2 to +2 were tried. The screened hybrid is a single point on HSE06's structure. It is r²SCAN with a share of exact exchange that follows the sheet's calculated screening, from 6% at short range to 100% at long range. Spin–orbit coupling is only in the values that name it, which are single points with any moment along the normal. Each listed charge's lowest state in the main cell was tested by our DFT code's search for lower electronic states. A charged cell is corrected to a lone defect by our own form of the dielectric-slab correction (after Komsa and others, Phys. Rev. X 4, 031044), with r²SCAN+rVV10's static polarisabilities and the far atoms' potentials.", "lab_check_and_known_error": "This kind missed its lab check for levels, sites and ionisation energies, and passed it for the type of doping. The levels were measured by tunnelling in Mo and W dichalcogenides on substrates, while these sheets are free, and are themselves uncertain by 0.1 to 0.35 eV. With spin–orbit shifts added, HSE06's one-electron levels missed 21 measured depths by 0.30 eV on average (14% of the gap, against a mark of 10%), mostly by being shallower, and ordered 87% of clearly different pairs rightly. Its charge transition levels missed 12 by 0.29 eV (15%), the screened hybrid's by 0.27 (14%), and both ordered only 55% rightly. HSE06 had the measured type of doping in 24 of 26 cases, and the site, shape or spin in 10 of 14, some of them measured on thicker crystals, and two hosts' ionisation energies missed by 3% on average. Before doubtful measurements were set aside those were 25 of 29, 10 of 15 and, for three hosts, 6%. No formation energy was checked against a measurement. In r²SCAN+rVV10, and mostly in Mo and W dichalcogenides, a cell about twice as large moved formation energies and levels by 0.02 eV on average (under 1% of the mean energy or gap), though a shallow carrier's can move by 0.2. In that functional VASP repeated 49 formation energies to 0.02 eV on average (0.7% of their mean size), and 99 levels to under 0.01 eV (0.3% of the gap). In 59 cases from across this kind, a search with three times the starts found an HSE06 state that was over 0.1 eV lower (4% of a typical gap) at 10 of 195 charges, by up to 0.85 eV, though at none in a Mo or W dichalcogenide.", "definitions": "A defect counts as named while its guests stay near their sites and no other atom leaves its own by most of a bond. Other defects of the same atoms, such as swaps, weren't searched in full. Charge transition levels are thermodynamic, between the lowest shapes and spins found at each charge, and include the weakly screened energy of charging a sheet in vacuum. Of the band gaps, only the screened hybrid's and G₀W₀'s have that energy too, so a level just beyond another method's edge (a negative depth) can be inside a free sheet's gap. The screened hybrid's depths can be a few tenths of an eV too large, as its gap is mostly wider than G₀W₀'s and lacks spin–orbit coupling. A substrate or a dielectric would narrow the gap, and make donors and acceptors shallower. A carrier spreads over the cell if its mean weight on the outer half of the atoms is over 60% of that on all. A charge that is only such a carrier isn't counted, and a method that doesn't hold a charge has no value for its levels. A defect that is positive at mid-gap acts as a donor, and one that is negative as an acceptor, while a neutral one may still be a deep trap. There two charges are given where a level lies within 0.1 eV, and a neutral defect's spread carrier counts as given up. The screening length is 2π times the in-plane polarisability. One-electron levels are Kohn–Sham eigenvalues above that method's valence band, aligned by the far atoms with no charge correction. They're among the ten bands on either side of the last filled one, less those that spread over the cell. Without spin or spin–orbit coupling each holds two electrons. HSE06's solid reservoirs have r²SCAN+rVV10's cells, which are scaled to its own minimum unless they hold layers, chains or molecules. In a limit that is rich in one of the host's elements, the monolayer sets the other's, and no further compound is considered. A method in which the monolayer is unstable against its elements has no such limits. Heights count from the bent sheet, and nearest atoms are in Å from the defect's middle, with z along the normal. Moments are Hirshfeld's. A small v is a vacancy.", "notes": ["At the charge +2, r²SCAN+rVV10 didn't hold a further hole at the defect.", "At the charge -2, r²SCAN+rVV10 didn't hold a further electron at the defect.", "In the screened hybrid the charge +1 is stable over less than 0.15 eV, which is within the method's error."], "host_values": {"lattice_constants_Å": {"HSE06": [3.285], "r²SCAN+rVV10": [3.297], "rev-vdW-DF2": [3.3]}, "bonds_in_HSE06_Å": {"W–S": [2.43]}, "band_gap_eV": {"HSE06": 1.38, "screened hybrid": 1.91, "r²SCAN+rVV10": 1.02, "rev-vdW-DF2": 1.01, "r²SCAN+rVV10 with spin–orbit coupling": 0.99}, "valence_band_from_the_vacuum_eV": {"HSE06": -5.89, "screened hybrid": -6.17, "r²SCAN+rVV10": -5.69, "rev-vdW-DF2": -5.74, "r²SCAN+rVV10 with spin–orbit coupling": -5.67}, "static_screening_length_in_r²SCAN+rVV10_Å": 41.2, "formation_energy_eV_per_formula_unit": {"HSE06": -2.58, "r²SCAN+rVV10": -2.39, "rev-vdW-DF2": -2.34}}, "formation_energy_when_neutral_eV": {"from bcc Nb and bcc W": {"HSE06": -1.22, "r²SCAN+rVV10": -1.34, "rev-vdW-DF2": -1.1}, "on the two limits": "They are lower bounds, since a guest's own compounds with the host's elements may form first, which can raise them by several eV.", "W-rich, with Nb from bcc Nb": {"HSE06": -1.22, "r²SCAN+rVV10": -1.34, "rev-vdW-DF2": -1.1}, "S-rich, with Nb from bcc Nb": {"HSE06": -3.8, "r²SCAN+rVV10": -3.73, "rev-vdW-DF2": -3.44}}, "charge_with_the_Fermi_level_at_mid_gap": {"HSE06": "-1", "screened hybrid": "-1", "r²SCAN+rVV10": "0 or -1", "rev-vdW-DF2": "0 or -1"}, "charges_stable_within_the_gap": {"HSE06": [0, -1], "screened hybrid": [1, 0, -1]}, "charge_transition_levels": [{"transition": "(+1/0)", "caution": "Some of these results are doubtful; see the notes after them.", "from_the_vacuum_eV": {"HSE06": -6.12, "screened hybrid": -6.1}, "above_the_valence_band_eV": {"HSE06": -0.24, "screened hybrid": 0.06}, "below_the_conduction_band_eV": {"HSE06": 1.62, "screened hybrid": 1.84}, "notes_on_the_results": {"caution": ["The defect overlaps its images, so this value depends on the cell's size."]}}, {"transition": "(0/-1)", "from_the_vacuum_eV": {"HSE06": -5.34, "screened hybrid": -5.32, "r²SCAN+rVV10": -5.22, "rev-vdW-DF2": -5.28, "r²SCAN+rVV10 with spin–orbit coupling": -5.2}, "above_the_valence_band_eV": {"HSE06": 0.55, "screened hybrid": 0.85, "r²SCAN+rVV10": 0.47, "rev-vdW-DF2": 0.46, "r²SCAN+rVV10 with spin–orbit coupling": 0.47}, "below_the_conduction_band_eV": {"HSE06": 0.83, "screened hybrid": 1.06, "r²SCAN+rVV10": 0.54, "rev-vdW-DF2": 0.54, "r²SCAN+rVV10 with spin–orbit coupling": 0.51}}], "agreement_of_the_methods": "HSE06, r²SCAN+rVV10 and rev-vdW-DF2 agree on the sign of the formation energy from the elements, and span 0.24 eV, or 18% of the largest. HSE06, screened hybrid, r²SCAN+rVV10 and rev-vdW-DF2 agree on its charge at mid-gap, though a level lies close to there. From the vacuum, the 2 functionals' (+1/0) levels span 0.02 eV, or 1% of HSE06's gap. From the vacuum, the 4 functionals' (0/-1) levels span 0.12 eV, or 9% of HSE06's gap.", "states": [{"charge": 1, "method": "HSE06", "net_spin_μB": 0, "structure": "One Nb lies on a site of W, with 6 S at 2.48 Å and 6 W at 3.31 Å.", "Bader_charges_e": ["Nb +1.74"], "one_electron_levels_in_the_gap_eV": {"HSE06": ["0.21: empty, 54% on W, 40% on S, 6% on Nb"]}, "charge_correction_eV": 0.68, "nearest_atoms": ["Nb 0.00 0.00 0.02", "S 0.00 1.96 -1.50", "S -1.69 -0.98 -1.50", "S 1.69 -0.98 -1.50", "S 0.00 1.96 1.53", "S 1.70 -0.98 1.53", "S -1.70 -0.98 1.53", "W 1.67 -2.86 0.01", "W 3.31 -0.01 0.02", "W 1.64 2.87 0.02", "W -3.31 -0.01 0.01", "W -1.67 -2.86 0.01", "W -1.65 2.88 0.01"]}, {"charge": 0, "method": "HSE06", "net_spin_μB": 1, "structure": "One Nb lies on a site of W, with 6 S at 2.48 Å and 6 W at 3.31 Å.", "largest_moments_μB": ["Nb 0.13", "W 0.07", "W 0.07", "W 0.07", "W 0.07", "W 0.07", "W 0.07"], "Bader_charges_e": ["Nb +1.73"], "one_electron_levels_in_the_gap_eV": {"HSE06": ["0.29: down, empty, 51% on W, 40% on S, 9% on Nb"], "r²SCAN+rVV10 with spin–orbit coupling": ["0.13: empty"]}, "nearest_atoms": ["Nb 0.00 0.00 0.01", "S 0.00 1.96 -1.52", "S 1.70 -0.98 -1.52", "S -1.69 -0.98 -1.52", "S 0.00 1.96 1.53", "S 1.69 -0.98 1.53", "S -1.70 -0.98 1.52", "W 1.67 -2.86 0.01", "W 3.31 -0.01 0.01", "W 1.65 2.87 0.01", "W -1.65 2.88 0.00", "W -3.31 -0.01 0.00", "W -1.67 -2.86 0.00"]}, {"charge": -1, "method": "HSE06", "net_spin_μB": 0, "structure": "One Nb lies on a site of W, with 6 S at 2.48 Å and 6 W at 3.30 Å.", "Bader_charges_e": ["Nb +1.72"], "one_electron_levels_in_the_gap_eV": {"HSE06": ["0.11: filled, 54% on W, 40% on S, 7% on Nb"], "r²SCAN+rVV10 with spin–orbit coupling": ["0.11 (×2): filled"]}, "charge_correction_eV": 0.73, "nearest_atoms": ["Nb 0.00 0.00 0.00", "S 0.00 1.95 -1.53", "S 1.69 -0.97 -1.53", "S -1.69 -0.97 1.53", "S 0.00 1.95 1.54", "S 1.68 -0.97 1.54", "S -1.68 -0.97 -1.54", "W -1.65 2.86 0.00", "W 1.66 -2.86 0.00", "W 3.30 -0.01 0.01", "W 1.65 2.86 0.01", "W -3.30 -0.01 0.00", "W -1.66 -2.86 0.00"]}], "run_times": ["r²SCAN+rVV10 single point in our DFT code (48 atoms): 14 s on 4 vCPUs (AMD EPYC).", "r²SCAN+rVV10 rough relaxations of the search, up to eight in turn, in our DFT code, 14 runs (48 atoms): 33 to 1,579 s each on 4 vCPUs (AMD EPYC, Intel Xeon).", "relaxations with a learned potential, and not DFT (48 atoms): 10 s on one shared H100.", "relaxations with the learned potential PET-MAD, and not DFT (48 atoms): 60 s on 16 vCPUs (Intel Xeon).", "r²SCAN+rVV10 single point in our DFT code, 4 runs (108 atoms): 31 to 93 s each on 16 vCPUs (AMD EPYC, Intel Xeon).", "r²SCAN+rVV10 relaxation in our DFT code, 6 runs (108 atoms): 55 to 224 s each on 16 vCPUs (AMD EPYC, Intel Xeon).", "HSE06 single point in our DFT code (108 atoms): 100 s on 16 vCPUs (AMD EPYC).", "HSE06 relaxation in our DFT code, 3 runs (108 atoms): 86 to 221 s each on 16 vCPUs (AMD EPYC, Intel Xeon 6975P-C).", "HSE06 search for a lower electronic state in our DFT code, 3 runs (108 atoms): 30 to 48 s each on one H100.", "screened hybrid single point in our DFT code (108 atoms): 735 s on 16 vCPUs (AMD EPYC).", "screened hybrid single point with a search for a lower electronic state in our DFT code, 3 runs (108 atoms): 32 to 74 s each on one H100.", "rev-vdW-DF2 single point in our DFT code (108 atoms): 43 s on 16 vCPUs (Intel Xeon).", "rev-vdW-DF2 relaxation with a search for a lower electronic state in our DFT code, 3 runs (108 atoms): 105 to 390 s each on 16 vCPUs (Intel Xeon).", "r²SCAN+rVV10 search for a lower electronic state in our DFT code, 2 runs (108 atoms): 253 to 300 s each on 16 vCPUs (AMD EPYC, Intel Xeon).", "r²SCAN+rVV10 spin–orbit single point in our DFT code (108 atoms): 14 s on one H100.", "r²SCAN+rVV10 spin–orbit single point with a search for a lower electronic state in our DFT code, 2 runs (108 atoms): 17 to 31 s each on one H100."]}